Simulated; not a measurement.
{"formula": "LaGa2Al2", "space_group": "I4/mmm", "property": "shifts of the vibrations at Γ with pressure", "method": {"name": "harmonic modes at Γ, from force constants by perturbation theory in r²SCAN, in cells with 2% less and more volume, with the shape and atoms relaxed", "program": "The DFT code, with our own scripts for the modes and their slopes", "known_error": "In our only test on a metal, Sb, the slope was nearly twice the measured one, while in 14 insulators without moments, half of 62 measured slopes, all under 10 cm⁻¹ per GPa, were met within 0.4."}, "notes": ["A Grüneisen parameter is −d ln ν/d ln V, and a slope is that times the frequency over the bulk modulus, both at zero pressure and 0 K.", "In our tests, two codes' Grüneisen parameters differed by up to 0.15 for lines above 170 cm⁻¹, and mostly by up to 0.4 for those from 90 to 150, and none under 90 was compared. For a line near 90 cm⁻¹ that pressure softens fast, they were −5.9 and −4.4.", "In our tests on 20 non-magnetic metals in r²SCAN, 1.5 times the k-points along each axis changed the highest line's Grüneisen parameter by 3% or less in 18, and by 10 and 14% in the other two.", "The k-points can move a metal's low modes far: in our tests a denser mesh raised one by half in one metal, and made a large imaginary one real in another."], "caution": "Some of these results are doubtful; see the notes after them.", "values": {"highest_mode_slope_cm-1_per_GPa": 5.1, "highest_mode_gruneisen_parameter": 1.4, "least_gruneisen_parameter_of_modes_from_50_cm-1": 1.4, "modes": [{"frequency_cm-1": 91, "symmetry": "Eg", "allowed_in": "Raman", "gruneisen_parameter": 1.6, "slope_cm-1_per_GPa": 1.9, "kinetic_energy_and_motion": "Ga 81%, Al 19%"}, {"frequency_cm-1": 108, "symmetry": "A2u", "allowed_in": "infrared", "gruneisen_parameter": 2.0, "slope_cm-1_per_GPa": 2.8, "kinetic_energy_and_motion": "La 56%, Ga 42%"}, {"frequency_cm-1": 128, "symmetry": "Eu", "allowed_in": "infrared", "gruneisen_parameter": 2.3, "slope_cm-1_per_GPa": 3.7, "kinetic_energy_and_motion": "La 58%, Ga 26%, Al 16%"}, {"frequency_cm-1": 212, "symmetry": "A1g", "allowed_in": "Raman", "gruneisen_parameter": 1.87, "slope_cm-1_per_GPa": 5.1, "kinetic_energy_and_motion": "Ga 100%"}, {"frequency_cm-1": 233, "symmetry": "Eu", "allowed_in": "infrared", "gruneisen_parameter": 1.6, "slope_cm-1_per_GPa": 4.8, "kinetic_energy_and_motion": "Al 67%, Ga 32%"}, {"frequency_cm-1": 236, "symmetry": "B1g", "allowed_in": "Raman", "gruneisen_parameter": 1.54, "slope_cm-1_per_GPa": 4.7, "kinetic_energy_and_motion": "Al 100%"}, {"frequency_cm-1": 281, "symmetry": "Eg", "allowed_in": "Raman", "gruneisen_parameter": 1.71, "slope_cm-1_per_GPa": 6.2, "kinetic_energy_and_motion": "Al 81%, Ga 19%"}, {"frequency_cm-1": 284, "symmetry": "A2u", "allowed_in": "infrared", "gruneisen_parameter": 1.4, "slope_cm-1_per_GPa": 5.1, "kinetic_energy_and_motion": "Al 81%, Ga 16%"}], "bulk_modulus_GPa": 78, "percent_change_of_axes_for_1_percent_of_volume": {"a": 0.34, "c": 0.33}}, "structure": {"cell": {"a": 4.265, "c": 11.145}, "sites": [["La", "2a", 0, 0, 0], ["Ga", "4e", 0, 0, 0.386], ["Al", "4d", 0, 0.5, 0.25]], "relaxed_in": "r²SCAN", "starting_structure": "a calculated one from the Materials Project"}, "ground_state": {"method": "r²SCAN", "program": "dft", "energy_above_hull_meV_per_atom": 0, "magnetic_order": "none"}, "notes_on_the_results": {"notes": ["If it's really a metal, free electrons largely hide the infrared lines.", "A separate calculation of its harmonic spectrum, by frozen waves, found no imaginary mode at its own wavevectors."]}, "run_times": {"this_property": ["r²SCAN relaxation in a fixed cell, 5 runs (5 atoms, 864 k-points): from 10 s (1 step) to 19 s (3 steps) on 4 vCPUs (AMD EPYC), summing to 78 s.", "r²SCAN DFPT Γ-point phonons with their ground state, 3 runs (5 atoms, 864 k-points): 73 to 82 s each on 16 vCPUs (AMD EPYC), summing to 3.9 min.", "Together these used 68 vCPU-minutes."]}}